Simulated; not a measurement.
{"formula": "Fe2Co3Pt", "space_group": "P-1", "property": "relaxed structure and formation energy", "method": {"name": "r²SCAN", "program": "dft", "known_error": "On magnetic metals in our tests, it missed measured formation enthalpies by 0.08 eV per atom and volumes by 2% on average. Its competing phases and elements may have used any of our builds. Put on one zero, their energies agreed within 0.13 meV per atom in nine of ten, but about one magnetic run in fifty ended in another state."}, "notes": ["A learned potential took the relaxation's first steps, and DFT finished it. No distortion of lower symmetry was looked for, except any that an order of spins or orbitals brings, so the crystal may be unstable against one.", "The values with spin–orbit coupling rest on a further run, with no atom moved and the spins started along c. All the others leave it out.", "The hull is built from a list of measured and predicted phases of these elements, in the same method. Most of those were relaxed by a learned potential and then loosely by DFT, which in a few left the potential's cell as it was.", "In our tests the cohesive energies of 22 transition metals missed by 0.4 eV per atom on average, and a compound carries its elements' errors in proportion.", "The states at the Fermi level are averaged over about 0.1 eV.", "A label such as Fe1 counts that element's sites, in the structure's order.", "The formation energy is relative to ferromagnetic bcc Fe, ferromagnetic fcc Co (lower in r²SCAN than its usual form) and fcc Pt.", "Our list of phases has no other structure of this formula, so none was compared.", "r²SCAN puts the magnetic metals Cr, Fe and Co too low in energy beside many of their compounds, so one that has been made can seem unstable, most of all where that element is among its competing phases. In our tests, the formation energies of CoSb, Co₂P, Zr₂Co, HfCo₂, FeGe, FeSi and Cr₃Si lay about 0.1 to 0.2 eV per atom above measured ones, but those of Pt's alloys with Cr or Fe (CrPt₃, FePt, FePt₃ and Fe₃Pt) lay about as far below.", "r²SCAN can give a metal moments that are too large, or that the real one lacks, and can choose the wrong order."], "structure": {"cell": {"a": 5.121, "b": 5.141, "c": 5.851, "alpha": 77.1, "beta": 76.1, "gamma": 88.17}, "sites": [["Fe", "2i", 0.0886, 0.0824, 0.1687], ["Fe", "2i", 0.0937, 0.5841, 0.1629], ["Co", "2i", 0.2598, 0.753, 0.5008], ["Co", "2i", 0.4102, 0.4184, 0.8351], ["Co", "2i", 0.413, 0.918, 0.8389], ["Pt", "2i", 0.249, 0.2522, 0.5009]], "relaxed_in": "r²SCAN", "before_relaxation": {"source": "a calculated one from the Alexandria database", "space_group": "P-1", "cell": {"a": 5.161, "b": 5.171, "c": 5.783, "alpha": 77.07, "beta": 76.72, "gamma": 90}, "sites": [["Fe", "2i", 0.0886, 0.083, 0.1659], ["Fe", "2i", 0.0888, 0.5847, 0.1636], ["Co", "2i", 0.2547, 0.7503, 0.4992], ["Co", "2i", 0.4143, 0.4141, 0.8407], ["Co", "2i", 0.4137, 0.9152, 0.841], ["Pt", "2i", 0.2532, 0.2504, 0.5008]]}}, "values": {"formation_energy_eV_per_atom": -0.085, "energy_above_hull_meV_per_atom": 128, "cohesive_energy_eV_per_atom": 4.95, "band_gap_eV": 0.0, "states_at_fermi_level_per_eV_per_atom": 0.63, "unenhanced_sommerfeld_coefficient_mJ_per_K2_per_mol_of_atoms": 1.48, "density_g_per_cm3": 11.02, "volume_Å3_per_atom": 12.14, "magnetic_order": "ferromagnetic", "kind_of_order_is_decided_in_this_method": true, "net_moment_μB_per_formula_unit": 11.85, "formation_energy_with_spin_orbit_eV_per_atom": -0.083, "band_gap_with_spin_orbit_eV": 0.0, "states_at_fermi_level_with_spin_orbit_per_eV_per_atom": 0.63, "dimensions_of_bonding": 3, "is_polar": false, "nearest_neighbours_Å": {"Fe–Co": 2.49, "Co–Pt": 2.51}, "neighbours": {"Fe1": "6 Co at 2.51 to 2.58 Å, 4 Fe (2 at 2.57, 1 at 2.62 and 1 at 2.66 Å) and 2 Pt at 2.60 and 2.61 Å [cuboctahedron]", "Fe2": "6 Co at 2.49 to 2.67 Å, 4 Fe (2 at 2.57, 1 at 2.62 and 1 at 2.64 Å) and 2 Pt at 2.57 and 2.58 Å [cuboctahedron]", "Co1": "4 Pt at 2.51 to 2.61 Å, 4 Co at 2.55 to 2.60 Å and 4 Fe at 2.57 to 2.67 Å [cuboctahedron]", "Co2": "4 Fe (1 at 2.49, 1 at 2.54 and 2 at 2.58 Å), 6 Co at 2.55 to 2.63 Å and 2 Pt at 2.61 Å [cuboctahedron]", "Co3": "4 Fe (1 at 2.51, 2 at 2.54 and 1 at 2.58 Å), 6 Co (3 at 2.57, 2 at 2.59 and 1 at 2.60 Å) and 2 Pt at 2.60 Å [cuboctahedron]", "Pt": "8 Co at 2.51 to 2.61 Å and 4 Fe at 2.57 to 2.61 Å [cuboctahedron]"}, "shortest_distances_of_other_pairs_Å": {"Pt–Pt": 3.55}, "lowest_mixture_of_other_formulas": [{"formula": "FeCo", "space_group": "Pm-3m", "share_of_atoms": 0.556, "formation_energy_eV_per_atom": -0.219, "structure_is_from": "the Materials Project"}, {"formula": "Co3Pt", "space_group": "P6_3/mmc", "share_of_atoms": 0.222, "formation_energy_eV_per_atom": -0.117, "structure_is_from": "the Materials Project"}, {"formula": "FeCoPt2", "space_group": "P4/mmm", "share_of_atoms": 0.222, "formation_energy_eV_per_atom": -0.293, "structure_is_from": "OQMD"}], "energy_above_that_mixture_meV_per_atom": 128}, "run_times": {"relaxation_and_ground_state": ["The learned potential PET-OMat, first guess at the structure, which DFT may not use (12 atoms): 13 s on 4 vCPUs (AMD EPYC).", "r²SCAN single point (12 atoms, 75 k-points, spin-polarised): 20 s on 4 vCPUs (AMD EPYC).", "r²SCAN single point, 53 runs: from 12 s (12 atoms, 240 k-points, light settings) to 3.8 min (24 atoms, 324 k-points, spin-polarised) on 16 vCPUs, summing to 40 min.", "r²SCAN relaxation, 6 runs (spin-polarised): from 63 s (12 atoms, 280 k-points, 8 steps) to 6.5 min (24 atoms, 144 k-points, 33 steps) on 16 vCPUs (Intel Xeon), summing to 15 min.", "r²SCAN single point with band energies, 3 runs (12 atoms, 672 k-points, spin-polarised): from 69 s (bands at 273 k-points) to 2.1 min (bands at 272 k-points) on 16 vCPUs, summing to 4.5 min.", "r²SCAN single point with density of states (12 atoms, 144 k-points, 1,152-point k-mesh for the density of states, spin-polarised): 55 s on 16 vCPUs (Intel Xeon).", "r²SCAN+SOC single point with density of states (12 atoms, 144 k-points, 1,152-point k-mesh for the density of states): 4.9 min on 16 vCPUs (Intel Xeon).", "Together these used 17 vCPU-hours."]}}